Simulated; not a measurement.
{"formula": "Zn4SiS6", "space_group": "Cc", "property": "electronic permittivity and Born charges", "method": {"name": "HSE06 perturbation theory, with the ions held, on the structure from r²SCAN", "program": "dft", "known_error": "In our tests of HSE06 on 19 crystals without moments, the electronic permittivity was typically 2% from the measured one, and at worst 35% too low."}, "notes": ["The indices and the reflectance, at normal incidence, hold well below the gap and above the vibrations, and the polarisability is by Clausius and Mossotti's relation. A single permittivity is a mean over directions, and the single index and the reflectance follow from the mean electronic permittivity. The principal indices are listed lowest first, and the birefringence is their spread.", "Tensors have x along a and y in the plane of a and b, and a Born tensor is that of the atom at its site's listed position, with a row for each direction of the field. An element's sites are numbered in the structure's order.", "The structure's stability wasn't tested in HSE06.", "The remaining notes are on the crystal's structure and ground state.", "The gap in r²SCAN is typically 20 to 30% too narrow, by our tests."], "caution": "Some of these results are doubtful; see the notes after them.", "values": {"electronic_permittivity": 5.36, "refractive_index": 2.32, "principal_refractive_indices": [2.308, 2.309, 2.331], "birefringence": 0.023, "reflectance_below_the_gap": 0.157, "electronic_polarisability_Å3_per_formula_unit": 30.7, "electronic_permittivity_tensor": [[5.37, 0, 0.05], [0, 5.33, 0], [0.05, 0, 5.39]], "born_charges_e": [{"site": "Zn1", "mean": 2.08, "tensor": [[2.2, -0.02, -0.22], [-0.16, 1.85, 0.12], [-0.04, 0.04, 2.2]]}, {"site": "Zn2", "mean": 2.24, "tensor": [[2.28, 0.23, 0.14], [0.24, 2.28, -0.08], [0.06, 0.07, 2.16]]}, {"site": "Zn3", "mean": 2.1, "tensor": [[2.14, 0.16, -0.02], [0.05, 1.86, 0.2], [-0.18, -0.01, 2.31]]}, {"site": "Zn4", "mean": 2.27, "tensor": [[2.23, 0.16, 0.08], [0.32, 2.44, 0.13], [0.08, -0.12, 2.15]]}, {"site": "Si", "mean": 2.75, "tensor": [[2.48, 0.4, 0.22], [0.14, 3.03, -0.02], [0.53, 0.32, 2.75]]}, {"site": "S1", "mean": -1.84, "tensor": [[-1.97, -0.29, 0.22], [-0.33, -2.24, -0.14], [0.16, -0.05, -1.31]]}, {"site": "S2", "mean": -1.88, "tensor": [[-1.25, -0.17, 0.04], [-0.2, -2.31, 0.09], [-0.1, 0.11, -2.09]]}, {"site": "S3", "mean": -1.87, "tensor": [[-1.94, -0.09, -0.09], [-0.19, -1.37, 0.16], [-0.14, 0.21, -2.29]]}, {"site": "S4", "mean": -2.0, "tensor": [[-1.9, -0.22, -0.2], [-0.16, -2.11, -0.31], [-0.25, -0.29, -1.98]]}, {"site": "S5", "mean": -1.86, "tensor": [[-2.03, 0.39, -0.46], [0.25, -1.72, -0.28], [-0.44, -0.37, -1.82]]}, {"site": "S6", "mean": -2.01, "tensor": [[-2.23, -0.12, 0.28], [-0.13, -1.7, 0.03], [0.32, 0.13, -2.08]]}]}, "structure": {"cell": {"a": 11.678, "b": 6.756, "c": 11.667, "beta": 109.53}, "sites": [["Zn", "4a", 0, 0.0702, 0], ["Zn", "4a", 0.1411, 0.283, 0.3446], ["Zn", "4a", 0.3298, 0.3998, 0.6945], ["Zn", "4a", 0.3453, 0.1044, 0.0024], ["Si", "4a", 0.0763, 0.232, 0.7571], ["S", "4a", 0.1334, 0.487, 0.688], ["S", "4a", 0.1407, 0.0246, 0.1996], ["S", "4a", 0.1461, 0.252, 0.9468], ["S", "4a", 0.3281, 0.2462, 0.5088], ["S", "4a", 0.3863, 0.2581, 0.1949], ["S", "4a", 0.4537, 0.2734, 0.8856]], "relaxed_in": "r²SCAN", "starting_structure": "a guess, made by putting other elements into another crystal's structure, and relaxing or resizing it with learned potentials"}, "ground_state": {"method": "r²SCAN", "program": "dft", "energy_above_hull_meV_per_atom": 70, "magnetic_order": "none"}, "notes_on_the_results": {"notes": ["Those differ slightly, which adds to the error of any difference between the runs, and can by itself fail a check.", "The field's k-mesh was a little too coarse. So HSE06's response is corrected by two thirds of the change that r²SCAN shows from that mesh to a converged one, since HSE06's electronic permittivity changed by about that share in our tests. Uncorrected, the mean electronic permittivity is 5.28."]}, "run_times": {"this_property": ["HSE06 single point (22 atoms, 15 k-points): 17 s on 16 vCPUs (AMD EPYC).", "HSE06 DFPT permittivity and Born charges with their ground state (22 atoms, 15 k-points): 12 min on 32 vCPUs (AMD EPYC).", "r²SCAN DFPT permittivity and Born charges with their ground state (22 atoms, 15 k-points): 2.1 min on 16 vCPUs (Intel Xeon).", "r²SCAN DFPT permittivity and Born charges with their ground state (22 atoms, 32 k-points, further k-points of its own for the field's response): 50 s on 16 vCPUs (AMD EPYC).", "Together these used 7.1 vCPU-hours."]}}